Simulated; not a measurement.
{"formula": "PbSe2", "space_group": "I4/mcm", "property": "point defect", "of": {"defect": "Pb vacancy"}, "method": {"name": "r²SCAN+rVV10 supercell at one k-point, searched from several starting structures in PBEsol, corrected for its size, and set against HSE06's band edges", "program": "VASP 6.6.1, with our DFT code for the band edges and the permittivity, and pydefect 0.10.1 for the correction", "known_error": "This sort of defect wasn't checked systematically, but donors' levels deeper than 0.1 eV were 0.4 eV from measured ones on average, and anion vacancies' 0.6 eV; formation energies were 0.5 eV off for Schottky and Frenkel pairs, nearly all in halides, and a like calculation of neutral oxygen vacancies was 0.8 eV off; those tests had no host whose gap r²SCAN closes."}, "notes": ["At the higher charges, the vacancy's holes can bond the anions around it in many ways. So further starting structures brought those anions together, or moved one towards the empty site. The most promising new structures, if any, were also relaxed in r²SCAN+rVV10, and count where it finds them clearly lower. A still lower one isn't ruled out."], "caution": "Some of these results are doubtful; see the notes after them.", "values": {"stable_charges": null, "transition_levels": null, "formation_energy_with_fermi_level_at_valence_band_top_eV": null, "formation_energy_with_fermi_level_in_mid_gap_eV": null}, "structure": {"cell": {"a": 6.445, "c": 7.728}, "sites": [["Pb", "4a", 0, 0, 0.25], ["Se", "8h", 0.1303, 0.6303, 0]], "relaxed_in": "r²SCAN+rVV10", "starting_structure": "a calculated one from the Materials Project"}, "ground_state": {"method": "r²SCAN+rVV10", "program": "our DFT code", "energy_above_hull_meV_per_atom": 30, "magnetic_order": "none"}, "notes_on_the_results": {"notes": ["Charges from +2 to −4 were calculated, in a supercell of 48 atoms whose images lie 11.9 Å apart. There, at one mean-value k-point, away from Γ, VASP relaxed 53 defect structures with PBEsol, and then, with r²SCAN+rVV10, the best at each charge that the defect held. A relaxation stops, often at its first step in the second functional, once it is predicted to gain under 4 meV more in the first or 8 meV in the second, and that gain is counted. One that runs out of steps may have up to 50 meV left. The size correction (after Kumagai and Oba) uses a static permittivity of 64 to 81 by axis, from our DFT code's perturbation theory with r²SCAN. That functional gives this crystal next to no gap, so the permittivity is a rough one, from a coarse k-mesh that avoids the points of high symmetry.", "The band edges are HSE06's, by our DFT code, 0.1 eV apart. Aligned by the mean electrostatic potential, HSE06's valence-band top lies 0.12 eV below r²SCAN+rVV10's, and its conduction-band bottom 0.09 eV above r²SCAN+rVV10's, whose bands overlap by 0.08 eV with the supercell's settings. Since its bands meet or nearly do, r²SCAN+rVV10's edges needn't be the same states as HSE06's, so whatever rests on them is rough. Spin–orbit coupling is left out, and may narrow that gap by up to about 1 eV. Unless it is said below, a deep level stays put while those edges move, so its depth changes by that edge's shift.", "The defect's levels aren't settled, since the perfect crystal itself gains by the distortion that the defect sets off.", "What follows is what came out all the same, and none of it is settled. Started from the distortion around one of the defect's states, the perfect supercell falls by 0.10 eV in PBEsol, and each state's energy may hold a gain of that kind. As the Fermi level rises through the gap, the defect's charge goes from 0 to −1, then −2. (0/−1) is shallow: no deeper state of its hole was found, and a hydrogen-like model with a calculated band mass of 0.21 free-electron masses binds it by under 0.01 eV. (−1/−2) is shallow: no deeper state of its hole was found, and a hydrogen-like model with a calculated band mass of 0.21 free-electron masses binds it by under 0.01 eV.", "At a charge of −2, its 8 nearest Se (at first 3.18 Å away) move by up to 0.1 Å outwards and 0.2 Å inwards, and its 2 nearest Pb (at first 3.86 Å away) move about 0.2 Å inwards.", "Formation energy, not settled: 0.08 eV with the Fermi level in mid-gap (0.20 eV at the valence-band top and −0.04 eV at the conduction-band bottom), under the conditions of growth that favour the defect most, with a chemical potential, counted from the element at 0 K, of −1.34 eV for Pb, in equilibrium with elemental Se and solid PbSe from the Materials Project. Where the energy is below zero, the defect would form until it had moved the Fermi level. These energies put the crystal 30 meV per atom above its competing phases of other formulas, so it is taken as level with them, which narrows the chemical potentials' range or fixes them.", "With so narrow a gap in r²SCAN the bands are far from parabolic, so the band mass is rough, and so is a shallow level's depth.", "The remaining notes are on the crystal's structure and ground state.", "The ground state's bands, in r²SCAN+rVV10, touch or overlap only slightly, and that functional can close a real gap."]}, "run_times": {"this_property": ["Our DFT code, r²SCAN single point, 3 runs (6 atoms): from 5 s (75 k-points) to 10 s (576 k-points) on 4 vCPUs (AMD EPYC), summing to 21 s.", "Our DFT code, r²SCAN single point with band energies, 4 runs (6 atoms): from 6 s (5×5×5 k-mesh, bands at 4 k-points) to 11 s (128 k-points, bands at 95 k-points) on 4 vCPUs (AMD EPYC), summing to 33 s.", "Our DFT code, r²SCAN single point with band energies (6 atoms, 128 k-points, bands at 427 k-points): 12 s on 16 vCPUs (AMD EPYC).", "Our DFT code, HSE06 single point with band energies, 3 runs (6 atoms, 5×5×5 k-mesh): from 51 s (bands at 4 k-points) to 75 s (bands at 6 k-points) on 16 vCPUs (AMD EPYC), summing to 3.2 min.", "Our DFT code, r²SCAN DFPT permittivity and Born charges with their ground state (6 atoms, 75 k-points): 4.2 min on 4 vCPUs (AMD EPYC).", "Our DFT code, r²SCAN DFPT Γ-point phonons with their ground state (6 atoms, 75 k-points): 8.2 min on 4 vCPUs (AMD EPYC).", "pydefect, finite-size charge corrections, 41 runs: 2 to 3 s each on 4 vCPUs, summing to 89 s.", "Its runs, timed or not, include those on the perfect crystal, and any on an element, but not those behind its hull of competing phases."]}}